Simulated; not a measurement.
{"material": "amorphous In₄₇Ga₃₀Sn₂₃ oxide", "nominal_atomic_percent": {"Ga": 11.47, "In": 17.97, "O": 61.76, "Sn": 8.8}, "how_its_cells_were_made": "The learned potential PET-MAD-S 1.6 cooled 6 melts of about 102 atoms (starting temperature 3400 to 3800 K) at 74 to 83 K/ps, with its pressure corrected to DFT's, to 45% of their starting temperature, and then to 300 K in a few ps. VASP, in r²SCAN+rVV10 without spin, then relaxed each glass's atoms and volume at 0 K. Springs kept the hot anions from pairing. So fast a quench leaves more disorder than a real glass has, and the composition may really crystallise or unmix.", "cell": "Number 5 of 6. One cell's values scatter about the glass's.", "atoms_in_the_cell": {"Ga": 12, "In": 18, "O": 63, "Sn": 9}, "structure": {"method": "A learned potential's quench, last relaxed in r²SCAN+rVV10 by our DFT code.", "cubic_cell_side_angstrom": 10.869, "positions_angstrom": {"Ga": [[1.76, 3.39, 0.17], [5.16, 0.74, 1.07], [6.75, 6.5, 1.86], [9.6, 9.71, 9.44], [7.35, 3.31, 1.94], [7.51, 9.99, 2.33], [6.71, 8.51, 10.55], [5.95, 1.57, 4.01], [9.24, 2.53, 4.65], [5.95, 9.84, 7.67], [2.73, 1.4, 2.57], [1.15, 0.71, 4.99]], "In": [[2.96, 6.61, 6.37], [0.61, 5.37, 4.69], [1.23, 4.23, 8.21], [0.61, 1.01, 8.15], [4.01, 4.6, 2.44], [4.1, 8.6, 1.46], [3.62, 1.34, 8.87], [3.52, 6.31, 10.25], [1.19, 6.81, 1.89], [8.8, 5.23, 6.84], [2.89, 8.98, 8.29], [8.3, 10.69, 5.52], [5.58, 8.09, 4.83], [6.32, 2.34, 7.1], [9.53, 3.25, 9.63], [9.92, 4.74, 1.87], [6.61, 4.42, 10.18], [5.8, 6.44, 7.97]], "O": [[6.13, 8.37, 8.8], [6.78, 3.28, 3.72], [2.99, 3.0, 1.43], [10.14, 5.14, 8.67], [2.03, 4.6, 6.33], [7.35, 8.23, 3.04], [1.88, 8.74, 2.14], [2.05, 2.4, 4.16], [10.6, 6.2, 0.47], [5.07, 6.31, 6.03], [2.4, 0.0, 3.8], [7.89, 9.94, 10.12], [7.55, 6.44, 5.38], [5.95, 4.5, 1.34], [7.97, 7.25, 0.31], [7.45, 2.84, 9.04], [3.74, 7.03, 8.29], [5.26, 1.32, 10.19], [5.0, 1.59, 5.54], [1.92, 10.68, 9.29], [10.53, 6.94, 3.32], [9.46, 8.05, 8.52], [6.85, 4.28, 6.58], [3.43, 10.81, 1.08], [1.04, 0.82, 1.45], [9.18, 2.72, 2.68], [3.65, 8.63, 5.97], [2.93, 8.46, 10.51], [9.76, 4.17, 5.21], [4.29, 10.45, 8.03], [7.06, 0.15, 3.77], [1.37, 7.72, 7.59], [6.63, 9.38, 6.06], [6.06, 9.89, 1.09], [9.23, 8.9, 5.29], [5.51, 7.31, 0.59], [10.22, 0.98, 4.79], [7.9, 1.82, 5.72], [4.71, 1.56, 2.66], [7.7, 5.8, 8.75], [3.19, 6.24, 1.46], [10.79, 9.27, 10.72], [9.41, 1.16, 10.24], [8.39, 4.13, 0.4], [7.09, 1.62, 1.08], [10.11, 10.35, 7.73], [4.95, 5.07, 9.35], [8.18, 5.62, 2.76], [10.82, 3.14, 0.52], [9.21, 10.47, 2.0], [4.34, 8.9, 3.43], [0.97, 4.79, 2.7], [10.52, 2.78, 7.86], [4.23, 2.89, 7.57], [1.98, 1.35, 6.59], [10.23, 6.59, 6.02], [1.91, 2.45, 9.39], [5.53, 6.21, 3.33], [6.96, 0.49, 8.0], [4.25, 4.14, 4.5], [1.93, 4.97, 10.04], [2.15, 6.89, 4.44], [1.0, 9.65, 5.55]], "Sn": [[8.81, 7.27, 4.11], [9.98, 1.29, 1.39], [2.48, 8.94, 4.3], [1.65, 9.99, 0.41], [9.35, 6.6, 9.87], [3.29, 2.77, 5.72], [10.62, 8.49, 6.73], [6.14, 4.96, 4.82], [7.3, 1.01, 9.95]]}}, "density": {"method": "The volume that VASP's r²SCAN+rVV10 gave after the learned potential's quench.", "known_error": "It was 4% from the measured density (root mean square) in 45 oxide glasses and dense films.", "g_per_cm3": 6.44}, "thermal_conductivity": {"method": "Calculated by the harmonic theory of Allen and Feldman, in r²SCAN+rVV10 without spin, by our plane-wave PAW DFT code. That relaxed the cell's atoms again at its volume, to 0.003 eV/Å, and found its force constants by perturbation theory, at 500 eV and Γ. They were interpolated to 4×4×4 wavevectors, with the long-ranged forces of the Born charges. A mode's diffusivity sums its couplings to the others by the heat flux, and we gave that sum's delta function a Gaussian's standard deviation of 1 meV, which is four spacings of the lower half of the modes. The modes have Bose–Einstein statistics, and the structure is frozen at every temperature. Anharmonicity, the long free paths of sound waves, any electrons' heat and a film's interfaces are left out.", "known_error": "It usually reads low, and it failed its check on films. For about 55 bulk oxide glasses at room temperature, it gave a median 0.8 of the measured value, and 0.65 to 1.1 for eight in ten. About a quarter of those were measured as diffusivities, which we multiplied by our own heat capacities. For 19 oxide and nitride films the median was 0.8 too, but that range was 0.5 to 1.6, and it predicted the changes between one laboratory's films no better than assuming none. In–Zn and In–Ga–Zn oxides read 0.45 to 0.75, and no oxide of Hf or Zr could be checked. Other temperatures are nearly unchecked, and the cold values can be much lower still, as Si₃N₄'s was at 100 K.", "at_300_k_w_per_m_k": 0.798, "along_x_y_and_z_at_300_k_w_per_m_k": [0.819, 0.797, 0.777], "by_temperature_w_per_m_k": {"100 K": 0.435, "150 K": 0.58, "200 K": 0.681, "250 K": 0.75, "300 K": 0.798, "400 K": 0.856, "500 K": 0.887, "600 K": 0.906}}, "dielectric_response": {"method": "Perturbation theory in r²SCAN+rVV10 by our DFT code, on a shifted 2×2×2 mesh, with the ions' part from the harmonic modes at Γ. One soft mode can dominate that part in a cell.", "known_error": "These weren't themselves checked against measurements. In 356 oxide cells both constants were a median 2% above those of a method in VASP, whose static constant erred by about 25% against measured oxides. That one was 1.6 to 1.8 times too high for five of nine films with much La or Zr, and only 0.4 to 0.6 of the four highest measured constants, those of Nb₂O₅, SrTa₂O₆, LaLuO₃ and a bismuth borate.", "electronic_dielectric_constant": 4.21, "static_dielectric_constant": 17.0, "mean_born_charges_e": {"Ga": 3.06, "In": 3.29, "O": -2.1, "Sn": 4.05}}, "run_times": ["r²SCAN+rVV10 relaxation, perturbation theory with a field and Allen–Feldman sums in our DFT code (102 atoms): 762 s on 16 vCPUs (AMD EPYC)."]}